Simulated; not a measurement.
{"formula": "Rb2AgVTe4", "space_group": "Fddd", "property": "Bader charges", "method": {"name": "r²SCAN+rVV10, with Bader's analysis of the density", "program": "our DFT code", "known_error": "In our tests on over 100 crystals, our DFT code's and VASP's mean charges of an element differed by 0.01 e in the median, and by about 0.3 e at most, in perchlorates, where our DFT code's match a calculation with all the electrons."}, "notes": ["A Bader charge is not an oxidation state: in a salt it's usually smaller, and in an alloy it also counts how the atoms share the space.", "Our own script averages the atoms' charges, and gives any maximum of the density on a bond between two like atoms of a non-metal or metalloid to those atoms.", "The values leave out spin–orbit coupling.", "The remaining notes are on the crystal's structure and ground state.", "r²SCAN+rVV10 puts Cu's and Ag's filled d levels too high, so such a compound's gap is typically 0.6 to 1.1 eV too narrow, and can close."], "structure": {"origin_choice": 2, "cell": {"a": 6.303, "b": 14.333, "c": 25.28}, "sites": [["Rb", "16g", 0.125, 0.125, 0.4414], ["Ag", "8a", 0.125, 0.125, 0.125], ["V", "8b", 0.125, 0.125, 0.625], ["Te", "32h", 0.0942, 0.2717, 0.9346]], "relaxed_in": "r²SCAN+rVV10", "starting_structure": "a calculated one, made by putting other elements into a structure from the Materials Project or the Crystallography Open Database and relaxing it with the learned potential PET-OMat"}, "values": {"mean_charges_e": {"Rb": 0.8, "Ag": 0.06, "V": 1.16, "Te": -0.71}, "mean_basin_volumes_Å3": {"Rb": 29.4, "Ag": 24.0, "V": 12.6, "Te": 47.5}}, "ground_state": {"method": "r²SCAN+rVV10", "program": "our DFT code", "energy_above_hull_meV_per_atom": 37, "magnetic_order": "none"}, "run_times": {"this_property": ["Our DFT code, r²SCAN+rVV10 single point with Bader charges (16 atoms, 80 k-points): 33 s on 16 vCPUs (Intel Xeon)."]}}